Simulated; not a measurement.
{"formula": "Fr2LaInBr6", "space_group": "Fm-3m", "property": "spin–orbit splittings at the band edges", "method": {"name": "r²SCAN with spin–orbit coupling", "program": "dft", "known_error": "In our tests on 11 semiconductors with no atom heavier than tellurium, r²SCAN's split-off energies were typically 5% under the measured ones (in Carrier and Wei, arXiv:cond-mat/0403409), while its gaps are usually too narrow, and its spin splittings have had only one test against measurement (Sakano et al., arXiv:1205.3005)."}, "notes": ["The bands, and so the gap, were made self-consistent with spin–orbit coupling, with no atom moved.", "The crystal has an inversion, which with time reversal keeps every level twofold, so no band's spins are split.", "The remaining notes are on the crystal's structure and ground state.", "Nearly all the compounds of Fr from which the hull is built are copies of like elements' compounds, so a missing competing phase is likelier than usual.", "The gap of a halide in r²SCAN+rVV10 is typically 25 to 35% too narrow, by our tests."], "values": {"r²SCAN_gap_without_the_coupling_eV": 2.82, "r²SCAN_gap_with_the_coupling_eV": 2.75, "valence_top_at": "L", "conduction_bottom_at": "X", "valence_spin_splitting_meV": 0, "valence_spin_splitting_coefficient_α_eV_Å": 0, "conduction_spin_splitting_meV": 0, "conduction_spin_splitting_coefficient_α_eV_Å": 0}, "structure": {"cell": {"a": 12.003}, "sites": [["Fr", "8c", 0.25, 0.25, 0.25], ["La", "4a", 0, 0, 0], ["In", "4b", 0.5, 0.5, 0.5], ["Br", "24e", 0.2421, 0, 0]], "relaxed_in": "r²SCAN+rVV10", "starting_structure": "a guess, made by putting other elements into a known structure and scaling its cell"}, "ground_state": {"method": "r²SCAN+rVV10", "program": "dft", "energy_above_hull_meV_per_atom": 63, "magnetic_order": "none"}, "notes_on_the_results": {"notes": ["Without the coupling, neither edge is a threefold level that lies clear of the other bands, so no split-off energy is given."]}, "run_times": {"this_property": ["r²SCAN single point, 2 runs (10 atoms): 18 s (3×3×3 k-mesh) and 23 s (5×5×5 k-mesh) on 4 vCPUs (Intel Xeon).", "r²SCAN single point with band energies, 2 runs (10 atoms, 3×3×3 k-mesh): 19 s (bands at 13 k-points) and 25 s (bands at 22 k-points) on 4 vCPUs (Intel Xeon).", "r²SCAN+SOC single point with band energies (10 atoms, 3×3×3 k-mesh, with a search for the band edges over many further k-points): 61 s on 16 vCPUs (Intel Xeon).", "Together these used 22 vCPU-minutes."]}}